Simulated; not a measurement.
{"formula": "MnPt5Zn6", "space_group": "Cmmm", "property": "altermagnetism and spin splitting", "method": {"name": "r²SCAN", "program": "dft", "known_error": "Its classing of a given order agreed with a second analysis for all 137 antiferromagnets in our tests, so it is as sure as the calculated order and structure."}, "notes": ["The values leave out spin–orbit coupling.", "The remaining notes are on the crystal's structure and ground state.", "r²SCAN can give a metal moments that are too large, or that the real one lacks, and can choose the wrong order."], "structure": {"cell": {"a": 3.976, "b": 12.054, "c": 7.113}, "sites": [["Mn", "2a", 0, 0, 0], ["Pt", "2d", 0, 0, 0.5], ["Pt", "4i", 0, 0.342, 0], ["Pt", "4j", 0, 0.3328, 0.5], ["Zn", "4l", 0, 0.5, 0.2585], ["Zn", "8n", 0, 0.1701, 0.2511]], "relaxed_in": "r²SCAN", "starting_structure": "a calculated one from the Alexandria database"}, "values": {"is_altermagnet": false, "largest_spin_moment_within_a_sphere_μB": 3.91}, "ground_state": {"method": "r²SCAN", "program": "dft", "energy_above_hull_meV_per_atom": 24, "magnetic_order": "antiferromagnetic"}, "notes_on_the_results": {"notes": ["In the calculated order, spins are parallel out to 3.98 Å, and opposed in all of the Mn–Mn pairs at 6.35 Å and in none at 7.11 Å. The real crystal's pattern can be another.", "It isn't an altermagnet, since a translation takes one spin's atoms to the other's, which makes the two spins' bands the same at every k-point. None of the orders that were searched is one."]}}